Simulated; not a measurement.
{"material": "amorphous Zn₆₀In₄₀ oxide", "family": "amorphous oxide semiconductors", "design": {"base": "In", "second": "Zn", "second_percent": 60, "third": null, "third_percent": 0, "fourth": null, "fourth_percent": 0}, "nominal_atomic_percent": {"In": 18.18, "O": 54.55, "Zn": 27.27}, "method": "One cell of this glass, which learned potentials quenched from the melt and DFT then relaxed. One cell's values scatter about the glass's. Springs kept the hot anions from pairing. So fast a quench leaves more disorder than a real glass has, and the composition may really crystallise or unmix. VASP then calculated the cells in r²SCAN+rVV10 at one k-point, without spin. A cell counts as relaxed if no force is over 0.15 eV/Å. A learned potential proposes how the ions follow a strain or a field, and directions in which it slides are pinned. That can leave one cell's modulus a fifth too high. The moduli are Voigt's averages, an upper bound. Neighbours are counted within 1.32 times the cation's usual distance to its three nearest anions, and their means are over the cations. The mean bond length averages each kind of bond's median. The formation energy is from the elements' crystals and molecules, whose runs had their own cutoff and k-meshes, with no correction. The electrons' responses are plain r²SCAN's. The spectrum is of independent electrons on a finer mesh, with the empty bands raised by HSE06's shift. Tauc's line is fitted where α is 30,000 to 200,000 per cm, and no gap is given where it ends well below the cells' lowest transitions. The index is at 633 nm, from ε∞ in a finite field, with that spectrum's dispersion.", "check_against_measurements": {"summary": "Against measurements on dense films and bulk glasses of oxides and oxynitrides, this method's mean error, and its root-mean-square error in a change, were: density 1% low and 5% (45 cases); Young's modulus 18% low and 21% (29 cases); index 1% high and 3% (34 cases); dielectric constant κ 3% low and 37% (76 cases); Tauc gap 13% low and 23% (31 cases, and 1 with no value). Over amorphous materials of all sorts, they were 1% high and 2% for 50 bond lengths, and 1% high and 13% for 53 coordination numbers. No formation energy or thermal conductivity was compared.", "properties": {"density": {"bar": "met", "least_change_taken_as_resolved": "12%"}, "Young's modulus": {"bar": "missed, with an error in a change of 21% (23% among films), against a bar of 11% and 64% for predicting no change", "least_change_taken_as_resolved": "26%"}, "refractive index": {"bar": "missed, with an error in a change of 4.1% among films, against a bar of 3.5% and 19% for predicting no change", "least_change_taken_as_resolved": "7%"}, "dielectric constant κ": {"bar": "missed, with an error in a change of 37% (45% among films), against a bar of 15% and 90% for predicting no change", "least_change_taken_as_resolved": "57%"}, "mean bond length": {"bar": "missed, with an error in a change of 2.7% among films, against a bar of 2% and 22% for predicting no change", "least_change_taken_as_resolved": "4%"}, "mean coordination number": {"bar": "missed, with an error in a change of 13% (15% among films), against a bar of 10% and 69% for predicting no change", "least_change_taken_as_resolved": "17%"}}}, "atoms_in_the_cell": {"In": 18, "O": 54, "Zn": 27}, "density_g_per_cm3": 6.074, "youngs_modulus_gpa": 97.832, "mean_coordination": 4.556, "mean_bond_length_angstrom": 2.052, "formation_energy_ev_per_atom": -1.624, "bulk_modulus_gpa": 103.269, "shear_modulus_gpa": 36.447, "failures": [], "structure_from_the_learned_potential": {"cubic_cell_side_angstrom": 10.898, "positions_angstrom": {"In": [[6.483, 1.773, 1.119], [0.852, 2.331, 9.32], [9.185, 9.93, 5.139], [5.91, 6.206, 4.174], [3.928, 4.217, 2.043], [1.855, 7.714, 8.822], [2.582, 7.451, 1.605], [3.997, 7.227, 6.548], [2.997, 10.708, 0.289], [5.883, 1.015, 5.298], [9.168, 6.103, 4.825], [8.656, 5.137, 1.256], [9.181, 2.364, 7.156], [6.556, 4.14, 6.765], [3.051, 10.681, 7.788], [7.847, 7.968, 10.046], [9.649, 5.253, 8.804], [1.009, 1.245, 5.09]], "O": [[5.653, 8.46, 7.496], [2.741, 1.253, 9.601], [0.184, 1.574, 3.051], [10.178, 5.154, 10.749], [5.186, 3.69, 8.384], [5.034, 0.316, 0.646], [0.234, 9.059, 8.906], [6.807, 5.506, 2.435], [7.7, 4.526, 4.999], [1.07, 10.152, 0.871], [2.319, 4.016, 9.813], [7.354, 5.683, 10.551], [5.238, 3.497, 0.49], [9.841, 1.252, 8.858], [6.761, 8.886, 2.527], [7.046, 2.089, 6.651], [8.455, 7.015, 8.246], [5.978, 2.075, 3.341], [1.747, 4.63, 1.998], [2.787, 2.241, 4.667], [3.248, 9.398, 9.457], [7.119, 10.247, 5.477], [10.271, 7.925, 5.458], [2.849, 5.156, 6.588], [4.528, 4.6, 3.979], [2.394, 8.607, 6.747], [4.886, 0.547, 7.224], [0.184, 2.432, 0.369], [6.963, 2.03, 9.875], [0.34, 6.415, 7.966], [8.146, 4.035, 8.111], [9.763, 9.643, 3.159], [3.699, 6.722, 8.658], [4.511, 7.86, 4.538], [8.308, 0.548, 1.018], [3.56, 9.234, 1.855], [1.357, 7.169, 10.87], [5.895, 8.042, 10.835], [7.434, 9.912, 9.359], [4.083, 6.132, 1.319], [7.52, 7.428, 5.016], [4.636, 10.751, 4.135], [3.152, 2.167, 1.661], [10.877, 3.596, 7.809], [8.201, 3.158, 1.803], [1.576, 10.186, 4.286], [0.012, 4.944, 5.066], [9.884, 1.081, 5.643], [5.645, 5.914, 6.343], [1.327, 0.72, 7.183], [9.264, 8.306, 0.689], [9.762, 6.053, 2.781], [1.272, 7.437, 3.25], [9.105, 9.704, 7.179]], "Zn": [[1.199, 8.416, 5.123], [8.351, 0.594, 9.925], [6.614, 4.007, 9.833], [5.788, 1.689, 8.425], [3.972, 1.412, 3.226], [3.547, 4.784, 8.47], [6.123, 9.083, 4.293], [5.904, 6.33, 0.876], [3.692, 2.692, 10.514], [10.052, 7.989, 7.471], [0.055, 8.849, 10.808], [10.278, 7.878, 2.522], [9.667, 1.863, 1.555], [3.339, 9.401, 3.829], [0.921, 4.996, 6.736], [1.298, 2.671, 1.915], [7.067, 9.9, 7.478], [0.544, 10.597, 2.62], [4.855, 8.265, 9.27], [7.05, 7.232, 6.914], [8.293, 9.718, 1.822], [1.179, 5.12, 0.099], [5.482, 9.461, 1.279], [3.257, 3.943, 5.233], [7.15, 3.623, 3.402], [0.761, 5.454, 3.404], [10.652, 10.662, 7.9]]}}, "structure_relaxed_by_dft": {"cubic_cell_side_angstrom": 10.868, "positions_angstrom": {"In": [[6.47, 1.769, 1.105], [0.847, 2.322, 9.285], [9.152, 9.89, 5.116], [5.905, 6.22, 4.142], [3.919, 4.198, 2.032], [1.852, 7.707, 8.817], [2.582, 7.453, 1.602], [3.984, 7.205, 6.536], [2.984, 10.717, 0.309], [5.854, 1.025, 5.285], [9.149, 6.068, 4.824], [8.631, 5.136, 1.256], [9.15, 2.367, 7.125], [6.522, 4.132, 6.738], [3.043, 10.658, 7.778], [7.827, 7.941, 10.007], [9.633, 5.237, 8.785], [1.008, 1.265, 5.085]], "O": [[5.631, 8.454, 7.459], [2.737, 1.251, 9.562], [0.18, 1.592, 3.064], [10.155, 5.112, 10.731], [5.168, 3.672, 8.366], [5.039, 0.312, 0.62], [0.23, 9.05, 8.886], [6.792, 5.498, 2.413], [7.683, 4.509, 4.984], [1.065, 10.125, 0.881], [2.303, 3.999, 9.787], [7.35, 5.678, 10.5], [5.229, 3.495, 0.49], [9.814, 1.257, 8.823], [6.716, 8.793, 2.536], [7.019, 2.088, 6.636], [8.441, 6.988, 8.214], [5.951, 2.054, 3.323], [1.759, 4.601, 1.998], [2.796, 2.243, 4.654], [3.228, 9.378, 9.452], [7.1, 10.24, 5.445], [10.233, 7.884, 5.44], [2.858, 5.169, 6.569], [4.547, 4.587, 3.957], [2.384, 8.59, 6.738], [4.88, 0.533, 7.205], [0.173, 2.365, 0.359], [6.966, 2.021, 9.85], [0.356, 6.403, 7.962], [8.124, 4.041, 8.071], [9.724, 9.609, 3.146], [3.694, 6.712, 8.649], [4.468, 7.828, 4.517], [8.274, 0.525, 1.04], [3.551, 9.235, 1.854], [1.34, 7.16, 10.854], [5.884, 8.025, 10.802], [7.426, 9.884, 9.339], [4.057, 6.113, 1.302], [7.514, 7.42, 4.989], [4.609, 10.714, 4.141], [3.139, 2.118, 1.623], [10.848, 3.59, 7.785], [8.164, 3.149, 1.783], [1.548, 10.163, 4.295], [0.017, 4.896, 5.06], [9.855, 1.071, 5.63], [5.636, 5.908, 6.312], [1.331, 0.752, 7.171], [9.228, 8.254, 0.698], [9.748, 6.018, 2.784], [1.287, 7.414, 3.255], [9.074, 9.678, 7.151]], "Zn": [[1.19, 8.383, 5.129], [8.365, 0.583, 9.916], [6.632, 3.993, 9.793], [5.785, 1.67, 8.409], [3.957, 1.395, 3.199], [3.54, 4.778, 8.465], [6.068, 9.082, 4.293], [5.875, 6.302, 0.845], [3.707, 2.69, 10.449], [10.031, 7.97, 7.452], [0.032, 8.845, 10.785], [10.266, 7.844, 2.521], [9.628, 1.852, 1.579], [3.298, 9.371, 3.831], [0.935, 4.984, 6.725], [1.291, 2.652, 1.887], [7.041, 9.894, 7.454], [0.526, 10.579, 2.622], [4.847, 8.264, 9.243], [7.039, 7.225, 6.887], [8.241, 9.657, 1.832], [1.186, 5.121, 0.106], [5.47, 9.433, 1.274], [3.273, 3.948, 5.22], [7.106, 3.621, 3.385], [0.777, 5.423, 3.405], [10.622, 10.638, 7.852]]}}, "run_times": ["melt and quench on the learned potential PET-MAD-S 1.6, 6 runs (99 atoms): 2,056 to 3,878 s each on 16 vCPUs (AMD EPYC, Intel Xeon).", "r²SCAN+rVV10 relaxation in VASP, 6 runs (99 atoms): 710 to 2,704 s each on 16 vCPUs (AMD EPYC, Intel Xeon).", "r²SCAN response to a field in VASP, 4 runs (99 atoms): 1,694 to 2,965 s each on 16 vCPUs (AMD EPYC, Intel Xeon).", "r²SCAN+rVV10 force constants in VASP, 4 runs (99 atoms): 1,509 to 2,227 s each on 16 vCPUs (AMD EPYC, Intel Xeon).", "r²SCAN+rVV10 elastic constants in VASP, 6 runs (99 atoms): 1,899 to 3,127 s each on 16 vCPUs (AMD EPYC, Intel Xeon).", "HSE06 levels in VASP, 4 runs (99 atoms): 244 to 322 s each on 16 vCPUs (AMD EPYC, Intel Xeon).", "r²SCAN optical spectrum in VASP, 4 runs (99 atoms): 1,388 to 2,127 s each on 16 vCPUs (AMD EPYC, Intel Xeon).", "r²SCAN response to a field in VASP (again, by damped steps, as the Born charges had missed their sum rule) (99 atoms): 6,464 s on 16 vCPUs (AMD EPYC)."]}